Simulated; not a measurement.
{"material": "amorphous Ti₀.₇Si₀.₃O₁.₂₂N₀.₅₂ on GaN", "family": "amorphous insulators on GaN and silicon carbide", "design": {"channel": "GaN", "host": "Ti", "guest": "Si", "share": 0.3, "nitrogen": 0.3}, "what": "one periodic stack of amorphous Ti₀.₇Si₀.₃O₁.₂₂N₀.₅₂ and GaN(0001), with two interfaces", "formula": "Ga120Ti30H18N144O59Si13", "method": "Quenched from the melt with the learned potential PET-MAD, and partly relaxed in r²SCAN with the channel's inner planes held. The barriers use this stack's line-up, HSE06 edges for the channel, and dielectric-dependent PBE0 edges for the vibrating glass. The channel is two mirrored halves, whose backs are capped with hydrogen and face each other across a gap.", "check_against_measurements": {"summary": "Barriers for holes were compared with 18 photoemission values from three groups, mostly of simple oxides on GaN. A change of insulator within one group's values was 0.63 eV off, against 1.03 eV for predicting no change, but among the metal oxides alone it was hardly better than predicting no change. Barriers for electrons failed the same check (1.6 eV off, no better than no change), and oxynitrides, the interface's own dipole and the other properties are unchecked.", "properties": {"barrier for holes": {"bar": "missed, with an error in a change of 0.63 eV, where 0.5 was allowed and predicting no change gives 1.03", "least_change_taken_as_resolved": "0.65 eV"}}, "failed": {"barrier for electrons": "an error in a change of 1.63 eV, against a bar of 0.50 and 1.60 for predicting no change"}}, "known_limit": "Against 12 measured cases on GaN and SiC, ten of this method's conduction edges were within about 0.8 eV, as often high as low. MgO's was about 3 eV too low, and that of an oxide of Al and Ti 1.5 eV too high. So a change in the barrier for electrons between insulators was no better than predicting none.", "caveats": ["By our own rule, a cell is partly crystallised if its cations' strongest Bragg peak is over half a perfect crystal's. Glassy ones have 0.15 to 0.4 of it, and some lie between.", "The hybrid's gaps of these glasses can miss those of real films by about 2 eV either way. Silica's is 9.9 eV against a measured 8.9 (Afanas'ev and Stesmans, 2000), and MgO's barriers on GaN are 2.3 eV for holes and 0.1 for electrons, against a measured 1.2 and 2.8 (Supardan and colleagues, 2019)."], "against_photoemission": "This very pair wasn't compared. In the check's TiO₂ on GaN, the insulator's conduction edge over the channel's valence edge is 0.53 eV above one group's measured value, and the barrier for holes is 0.34 eV above one group's measured value. Nitrogen moves the valence edge, and this design may miss by another amount.", "quench_ps": 13.8, "partly_crystallised": false, "strongest_bragg_peak_of_the_cations": 0.28, "barriers_ev": {"electrons": 0.333, "holes": 0.425}, "r2scan_gap_at_one_k_point_ev": 1.678, "largest_force_left_ev_angstrom": 0.104, "structure_from_learned_potential": {"lattice_angstrom": [[9.567, 5.524, 0.0], [-9.567, 5.524, 0.0], [0.0, 0.0, 45.919]], "sites_fractional": [["Ga", 0.0003, 0.5021, 0.6085], ["Ga", 0.1667, 0.8337, 0.6113], ["Ga", 0.9991, 0.0006, 0.6098], ["Ga", 0.1578, 0.3296, 0.6102], ["Ga", 0.3314, 0.6614, 0.6111], ["Ga", 0.3326, 0.1664, 0.6109], ["Ga", 0.5, 0.4942, 0.6108], ["Ga", 0.6614, 0.8284, 0.6143], ["Ga", 0.4953, 0.9958, 0.6123], ["Ga", 0.6705, 0.3316, 0.6107], ["Ga", 0.8327, 0.6622, 0.6103], ["Ga", 0.8272, 0.1617, 0.6125], ["N", 0.1708, 0.6697, 0.5965], ["N", 0.3324, 0.0014, 0.5972], ["N", 0.1664, 0.1666, 0.5969], ["N", 0.3317, 0.4935, 0.5974], ["N", 0.4971, 0.8287, 0.5976], ["N", 0.5014, 0.3306, 0.5976], ["N", 0.6646, 0.6639, 0.5985], ["N", 0.8287, 0.9943, 0.5982], ["N", 0.6619, 0.1619, 0.5972], ["N", 0.8323, 0.4991, 0.5955], ["N", 0.9982, 0.8322, 0.5969], ["N", 0.9917, 0.3288, 0.5963], ["Ga", 0.1679, 0.6677, 0.5542], ["Ga", 0.3338, 0.0003, 0.5547], ["Ga", 0.1669, 0.1667, 0.5542], ["Ga", 0.3333, 0.4994, 0.5545], ["Ga", 0.5, 0.8329, 0.555], ["Ga", 0.5005, 0.3329, 0.5545], ["Ga", 0.6666, 0.6672, 0.555], ["Ga", 0.832, 0.9991, 0.5551], ["Ga", 0.6661, 0.1658, 0.5548], ["Ga", 0.833, 0.4999, 0.5537], ["Ga", 0.0001, 0.8332, 0.5544], ["Ga", 0.9981, 0.3319, 0.5541], ["N", 0.0, 0.5, 0.5405], ["N", 0.1667, 0.8333, 0.5405], ["N", 0.0, 0.0, 0.5405], ["N", 0.1667, 0.3333, 0.5405], ["N", 0.3333, 0.6667, 0.5405], ["N", 0.3333, 0.1667, 0.5405], ["N", 0.5, 0.5, 0.5405], ["N", 0.6667, 0.8333, 0.5405], ["N", 0.5, 0.0, 0.5405], ["N", 0.6667, 0.3333, 0.5405], ["N", 0.8333, 0.6667, 0.5405], ["N", 0.8333, 0.1667, 0.5405], ["Ga", 0.0, 0.5, 0.4979], ["Ga", 0.1667, 0.8333, 0.4979], ["Ga", 0.0, 0.0, 0.4979], ["Ga", 0.1667, 0.3333, 0.4979], ["Ga", 0.3333, 0.6667, 0.4979], ["Ga", 0.3333, 0.1667, 0.4979], ["Ga", 0.5, 0.5, 0.4979], ["Ga", 0.6667, 0.8333, 0.4979], ["Ga", 0.5, 0.0, 0.4979], ["Ga", 0.6667, 0.3333, 0.4979], ["Ga", 0.8333, 0.6667, 0.4979], ["Ga", 0.8333, 0.1667, 0.4979], ["N", 0.1667, 0.6667, 0.484], ["N", 0.3333, 1.0, 0.484], ["N", 0.1667, 0.1667, 0.484], ["N", 0.3333, 0.5, 0.484], ["N", 0.5, 0.8333, 0.484], ["N", 0.5, 0.3333, 0.484], ["N", 0.6667, 0.6667, 0.484], ["N", 0.8333, 1.0, 0.484], ["N", 0.6667, 0.1667, 0.484], ["N", 0.8333, 0.5, 0.484], ["N", 0.0, 0.8333, 0.484], ["N", 1.0, 0.3333, 0.484], ["Ga", 0.1667, 0.6667, 0.4413], ["Ga", 0.3333, 1.0, 0.4413], ["Ga", 0.1667, 0.1667, 0.4413], ["Ga", 0.3333, 0.5, 0.4413], ["Ga", 0.5, 0.8333, 0.4413], ["Ga", 0.5, 0.3333, 0.4413], ["Ga", 0.6667, 0.6667, 0.4413], ["Ga", 0.8333, 1.0, 0.4413], ["Ga", 0.6667, 0.1667, 0.4413], ["Ga", 0.8333, 0.5, 0.4413], ["Ga", 0.0, 0.8333, 0.4413], ["Ga", 1.0, 0.3333, 0.4413], ["N", 0.0, 0.5, 0.4274], ["N", 0.1667, 0.8333, 0.4274], ["N", 0.0, 0.0, 0.4274], ["N", 0.1667, 0.3333, 0.4274], ["N", 0.3333, 0.6667, 0.4274], ["N", 0.3333, 0.1667, 0.4274], ["N", 0.5, 0.5, 0.4274], ["N", 0.6667, 0.8333, 0.4274], ["N", 0.5, 0.0, 0.4274], ["N", 0.6667, 0.3333, 0.4274], ["N", 0.8333, 0.6667, 0.4274], ["N", 0.8333, 0.1667, 0.4274], ["Ga", 0.0, 0.5, 0.3848], ["Ga", 0.1667, 0.8333, 0.3848], ["Ga", 0.0, 0.0, 0.3848], ["Ga", 0.1667, 0.3333, 0.3848], ["Ga", 0.3333, 0.6667, 0.3848], ["Ga", 0.3333, 0.1667, 0.3848], ["Ga", 0.5, 0.5, 0.3848], ["Ga", 0.6667, 0.8333, 0.3848], ["Ga", 0.5, 0.0, 0.3848], ["Ga", 0.6667, 0.3333, 0.3848], ["Ga", 0.8333, 0.6667, 0.3848], ["Ga", 0.8333, 0.1667, 0.3848], ["N", 0.1667, 0.6667, 0.3708], ["N", 0.3333, 1.0, 0.3708], ["N", 0.1667, 0.1667, 0.3708], ["N", 0.3333, 0.5, 0.3708], ["N", 0.5, 0.8333, 0.3708], ["N", 0.5, 0.3333, 0.3708], ["N", 0.6667, 0.6667, 0.3708], ["N", 0.8333, 1.0, 0.3708], ["N", 0.6667, 0.1667, 0.3708], ["N", 0.8333, 0.5, 0.3708], ["N", 0.0, 0.8333, 0.3708], ["N", 1.0, 0.3333, 0.3708], ["H", 0.3333, 1.0, 0.3486], ["H", 0.1667, 0.1667, 0.3486], ["H", 0.3333, 0.5, 0.3486], ["H", 0.5, 0.8333, 0.3486], ["H", 0.6667, 0.6667, 0.3486], ["H", 0.6667, 0.1667, 0.3486], ["H", 0.8333, 0.5, 0.3486], ["H", 0.0, 0.8333, 0.3486], ["H", 1.0, 0.3333, 0.3486], ["Ga", 0.9976, 0.5041, 0.0001], ["Ga", 0.1615, 0.8327, 0.9989], ["Ga", 0.0018, 0.0028, 0.9995], ["Ga", 0.1642, 0.3364, 0.9997], ["Ga", 0.3348, 0.6673, 0.0006], ["Ga", 0.3329, 0.1653, 0.9991], ["Ga", 0.4929, 0.4975, 0.0016], ["Ga", 0.6702, 0.8394, 0.9999], ["Ga", 0.503, 0.0006, 0.0008], ["Ga", 0.6638, 0.332, 0.0016], ["Ga", 0.8239, 0.6636, 0.9992], ["Ga", 0.8374, 0.1727, 0.0014], ["N", 0.1671, 0.6702, 0.0131], ["N", 0.3327, 0.9974, 0.0133], ["N", 0.169, 0.1706, 0.0134], ["N", 0.3295, 0.4996, 0.0157], ["N", 0.5025, 0.8355, 0.0139], ["N", 0.4961, 0.3305, 0.0147], ["N", 0.6613, 0.6682, 0.0139], ["N", 0.8374, 0.0054, 0.0141], ["N", 0.6685, 0.1681, 0.0145], ["N", 0.829, 0.5006, 0.0143], ["N", 0.9933, 0.8304, 0.0134], ["N", 0.9996, 0.3385, 0.015], ["Ga", 0.1669, 0.6673, 0.056], ["Ga", 0.333, 0.9995, 0.0561], ["Ga", 0.1675, 0.1678, 0.056], ["Ga", 0.3325, 0.4995, 0.0571], ["Ga", 0.5006, 0.8334, 0.0565], ["Ga", 0.4989, 0.3326, 0.0568], ["Ga", 0.6663, 0.667, 0.0564], ["Ga", 0.8344, 0.0007, 0.0566], ["Ga", 0.6673, 0.167, 0.0569], ["Ga", 0.833, 0.5004, 0.0566], ["Ga", 0.999, 0.8328, 0.056], ["Ga", 0.0006, 0.3343, 0.0568], ["N", 0.0, 0.5, 0.0705], ["N", 0.1667, 0.8333, 0.0705], ["N", 0.0, 0.0, 0.0705], ["N", 0.1667, 0.3333, 0.0705], ["N", 0.3333, 0.6667, 0.0705], ["N", 0.3333, 0.1667, 0.0705], ["N", 0.5, 0.5, 0.0705], ["N", 0.6667, 0.8333, 0.0705], ["N", 0.5, 0.0, 0.0705], ["N", 0.6667, 0.3333, 0.0705], ["N", 0.8333, 0.6667, 0.0705], ["N", 0.8333, 0.1667, 0.0705], ["Ga", 0.0, 0.5, 0.1131], ["Ga", 0.1667, 0.8333, 0.1131], ["Ga", 0.0, 0.0, 0.1131], ["Ga", 0.1667, 0.3333, 0.1131], ["Ga", 0.3333, 0.6667, 0.1131], ["Ga", 0.3333, 0.1667, 0.1131], ["Ga", 0.5, 0.5, 0.1131], ["Ga", 0.6667, 0.8333, 0.1131], ["Ga", 0.5, 0.0, 0.1131], ["Ga", 0.6667, 0.3333, 0.1131], ["Ga", 0.8333, 0.6667, 0.1131], ["Ga", 0.8333, 0.1667, 0.1131], ["N", 0.1667, 0.6667, 0.1271], ["N", 0.3333, 1.0, 0.1271], ["N", 0.1667, 0.1667, 0.1271], ["N", 0.3333, 0.5, 0.1271], ["N", 0.5, 0.8333, 0.1271], ["N", 0.5, 0.3333, 0.1271], ["N", 0.6667, 0.6667, 0.1271], ["N", 0.8333, 1.0, 0.1271], ["N", 0.6667, 0.1667, 0.1271], ["N", 0.8333, 0.5, 0.1271], ["N", 0.0, 0.8333, 0.1271], ["N", 1.0, 0.3333, 0.1271], ["Ga", 0.1667, 0.6667, 0.1697], ["Ga", 0.3333, 1.0, 0.1697], ["Ga", 0.1667, 0.1667, 0.1697], ["Ga", 0.3333, 0.5, 0.1697], ["Ga", 0.5, 0.8333, 0.1697], ["Ga", 0.5, 0.3333, 0.1697], ["Ga", 0.6667, 0.6667, 0.1697], ["Ga", 0.8333, 1.0, 0.1697], ["Ga", 0.6667, 0.1667, 0.1697], ["Ga", 0.8333, 0.5, 0.1697], ["Ga", 0.0, 0.8333, 0.1697], ["Ga", 1.0, 0.3333, 0.1697], ["N", 0.0, 0.5, 0.1836], ["N", 0.1667, 0.8333, 0.1836], ["N", 0.0, 0.0, 0.1836], ["N", 0.1667, 0.3333, 0.1836], ["N", 0.3333, 0.6667, 0.1836], ["N", 0.3333, 0.1667, 0.1836], ["N", 0.5, 0.5, 0.1836], ["N", 0.6667, 0.8333, 0.1836], ["N", 0.5, 0.0, 0.1836], ["N", 0.6667, 0.3333, 0.1836], ["N", 0.8333, 0.6667, 0.1836], ["N", 0.8333, 0.1667, 0.1836], ["Ga", 0.0, 0.5, 0.2262], ["Ga", 0.1667, 0.8333, 0.2262], ["Ga", 0.0, 0.0, 0.2262], ["Ga", 0.1667, 0.3333, 0.2262], ["Ga", 0.3333, 0.6667, 0.2262], ["Ga", 0.3333, 0.1667, 0.2262], ["Ga", 0.5, 0.5, 0.2262], ["Ga", 0.6667, 0.8333, 0.2262], ["Ga", 0.5, 0.0, 0.2262], ["Ga", 0.6667, 0.3333, 0.2262], ["Ga", 0.8333, 0.6667, 0.2262], ["Ga", 0.8333, 0.1667, 0.2262], ["N", 0.1667, 0.6667, 0.2402], ["N", 0.3333, 1.0, 0.2402], ["N", 0.1667, 0.1667, 0.2402], ["N", 0.3333, 0.5, 0.2402], ["N", 0.5, 0.8333, 0.2402], ["N", 0.5, 0.3333, 0.2402], ["N", 0.6667, 0.6667, 0.2402], ["N", 0.8333, 1.0, 0.2402], ["N", 0.6667, 0.1667, 0.2402], ["N", 0.8333, 0.5, 0.2402], ["N", 0.0, 0.8333, 0.2402], ["N", 1.0, 0.3333, 0.2402], ["H", 0.3333, 1.0, 0.2624], ["H", 0.1667, 0.1667, 0.2624], ["H", 0.3333, 0.5, 0.2624], ["H", 0.5, 0.8333, 0.2624], ["H", 0.6667, 0.6667, 0.2624], ["H", 0.6667, 0.1667, 0.2624], ["H", 0.8333, 0.5, 0.2624], ["H", 0.0, 0.8333, 0.2624], ["H", 1.0, 0.3333, 0.2624], ["O", 0.8802, 0.8207, 0.9118], ["Ti", 0.9978, 0.397, 0.7315], ["O", 0.4055, 0.0278, 0.9065], ["O", 0.6211, 0.5861, 0.9111], ["Ti", 0.6375, 0.9832, 0.6708], ["Ti", 0.5481, 0.1162, 0.8748], ["Ti", 0.3263, 0.1809, 0.8912], ["N", 0.4119, 0.838, 0.7503], ["Ti", 0.4842, 0.2827, 0.7387], ["N", 0.2338, 0.7403, 0.857], ["N", 0.1102, 0.3109, 0.6509], ["Ti", 0.8542, 0.4709, 0.6707], ["O", 0.1674, 0.0154, 0.91], ["Ti", 0.1677, 0.8464, 0.8815], ["O", 0.8584, 0.6659, 0.651], ["O", 0.8843, 0.0616, 0.9107], ["Ti", 0.2898, 0.6729, 0.7294], ["Si", 0.4337, 0.3358, 0.6741], ["Ti", 0.0173, 0.6387, 0.7834], ["Ti", 0.9097, 0.7294, 0.827], ["O", 0.8347, 0.3135, 0.7512], ["N", 0.675, 0.1601, 0.9106], ["O", 0.5493, 0.0227, 0.9608], ["N", 0.4579, 0.4682, 0.9606], ["N", 0.5293, 0.9473, 0.8611], ["O", 0.6214, 0.8573, 0.9118], ["O", 0.041, 0.1264, 0.7067], ["O", 0.3646, 0.6558, 0.9619], ["Ti", 0.3027, 0.4163, 0.7303], ["Si", 0.7793, 0.8824, 0.7818], ["O", 0.6623, 0.3214, 0.8658], ["O", 0.2801, 0.2201, 0.7459], ["N", 0.4772, 0.9704, 0.6534], ["O", 0.0289, 0.8578, 0.8609], ["N", 0.538, 0.1427, 0.7523], ["N", 0.9866, 0.2706, 0.8192], ["O", 0.8263, 0.7997, 0.8052], ["Ti", 0.9317, 0.608, 0.9358], ["N", 0.9784, 0.4938, 0.9588], ["O", 0.2524, 0.3481, 0.8096], ["N", 0.4233, 0.7698, 0.8103], ["N", 0.617, 0.7639, 0.7664], ["O", 0.092, 0.5725, 0.7494], ["N", 0.3281, 0.5728, 0.7652], ["Ti", 0.3164, 0.9019, 0.6767], ["O", 0.4856, 0.298, 0.9127], ["Ti", 0.6652, 0.486, 0.8781], ["Si", 0.8736, 0.686, 0.723], ["Si", 0.4537, 0.748, 0.7766], ["N", 0.3048, 0.3398, 0.6931], ["O", 0.0439, 0.0218, 0.9604], ["N", 0.1596, 0.3761, 0.9591], ["O", 0.7007, 0.3583, 0.6503], ["O", 0.9311, 0.6895, 0.755], ["Ti", 0.1227, 0.4695, 0.6694], ["N", 0.7639, 0.9078, 0.8623], ["O", 0.1314, 0.8395, 0.9583], ["O", 0.0733, 0.7176, 0.9063], ["Ti", 0.7448, 0.0393, 0.9321], ["Ti", 0.7313, 0.7495, 0.9333], ["O", 0.5098, 0.4842, 0.6543], ["O", 0.8672, 0.5483, 0.8089], ["O", 0.0767, 0.7876, 0.806], ["O", 0.4661, 0.7043, 0.866], ["Si", 0.0035, 0.3578, 0.9471], ["O", 0.7827, 0.1172, 0.6513], ["O", 0.9396, 0.3755, 0.6929], ["Ti", 0.8396, 0.0845, 0.8354], ["Ti", 0.9256, 0.9553, 0.8815], ["Si", 0.1292, 0.5691, 0.846], ["Ti", 0.523, 0.1366, 0.937], ["O", 0.318, 0.6063, 0.6517], ["N", 0.7822, 0.6318, 0.9578], ["O", 0.4993, 0.4646, 0.8627], ["O", 0.2561, 0.7338, 0.6952], ["O", 0.012, 0.095, 0.8514], ["N", 0.0192, 0.5291, 0.649], ["Ti", 0.4821, 0.6396, 0.6712], ["Ti", 0.0773, 0.132, 0.7446], ["O", 0.3384, 0.5152, 0.9137], ["O", 0.7289, 0.691, 0.7228], ["N", 0.0899, 0.5315, 0.8094], ["N", 0.1643, 0.8607, 0.6523], ["O", 0.6065, 0.0025, 0.71], ["O", 0.3204, 0.1117, 0.9586], ["Ti", 0.8302, 0.344, 0.891], ["O", 0.4912, 0.4747, 0.7433], ["O", 0.7562, 0.9918, 0.8021], ["O", 0.3771, 0.1183, 0.8609], ["O", 0.9874, 0.8245, 0.7046], ["Si", 0.4015, 0.7969, 0.8435], ["N", 0.7939, 0.4734, 0.911], ["Ti", 0.5966, 0.4508, 0.9411], ["O", 0.791, 0.2027, 0.8548], ["Si", 0.6872, 0.2722, 0.7675], ["O", 0.7224, 0.2622, 0.8015], ["O", 0.7249, 0.8816, 0.9604], ["O", 0.5267, 0.3141, 0.6989], ["Si", 0.5802, 0.6484, 0.7374], ["O", 0.9689, 0.4801, 0.8599], ["O", 0.6161, 0.307, 0.9616], ["Si", 0.3265, 0.5039, 0.9491], ["Ti", 0.3716, 0.5007, 0.8768], ["O", 0.9751, 0.3491, 0.9121], ["O", 0.3647, 0.0037, 0.7111], ["O", 0.1843, 0.478, 0.71], ["Si", 0.604, 0.8561, 0.8767], ["O", 0.333, 0.2026, 0.6521], ["N", 0.0962, 0.3101, 0.7535], ["O", 0.2484, 0.2842, 0.8769], ["O", 0.6435, 0.3913, 0.7612], ["Si", 0.4848, 0.9965, 0.7318], ["Ti", 0.9967, 0.8359, 0.6653], ["Ti", 0.1396, 0.2833, 0.8404], ["O", 0.2062, 0.4771, 0.8562], ["Si", 0.1611, 0.9936, 0.9466], ["O", 0.9187, 0.9831, 0.7618], ["Ti", 0.1756, 0.4369, 0.7873], ["Ti", 0.8801, 0.3671, 0.8235], ["N", 0.6211, 0.8056, 0.6561], ["Ti", 0.1435, 0.1913, 0.6723], ["O", 0.8468, 0.5484, 0.7055], ["O", 0.8698, 0.2012, 0.9602], ["O", 0.0195, 0.0084, 0.6513], ["O", 0.7872, 0.6226, 0.8567], ["N", 0.4599, 0.6451, 0.7124]]}, "structure_after_r2scan": {"lattice_angstrom": [[9.567, 5.524, 0.0], [-9.567, 5.524, 0.0], [0.0, 0.0, 45.919]], "sites_fractional": [["Ga", 0.9991, 0.502, 0.61], ["Ga", 0.1677, 0.835, 0.6116], ["Ga", 0.0006, 0.001, 0.61], ["Ga", 0.1584, 0.3303, 0.6101], ["Ga", 0.3323, 0.6614, 0.611], ["Ga", 0.3335, 0.1677, 0.611], ["Ga", 0.5016, 0.4953, 0.6105], ["Ga", 0.6611, 0.8281, 0.614], ["Ga", 0.4959, 0.9962, 0.612], ["Ga", 0.6716, 0.3325, 0.6107], ["Ga", 0.834, 0.6675, 0.6099], ["Ga", 0.8275, 0.1611, 0.6123], ["N", 0.17, 0.6686, 0.5972], ["N", 0.3333, 0.0026, 0.5973], ["N", 0.1673, 0.1676, 0.5968], ["N", 0.3328, 0.4941, 0.5973], ["N", 0.4972, 0.8289, 0.5973], ["N", 0.5025, 0.3312, 0.5975], ["N", 0.6642, 0.6647, 0.5977], ["N", 0.8299, 0.9945, 0.5982], ["N", 0.6629, 0.1624, 0.5971], ["N", 0.8335, 0.5018, 0.5961], ["N", 0.0015, 0.835, 0.5963], ["N", 0.9919, 0.3299, 0.5965], ["Ga", 0.1676, 0.6674, 0.5546], ["Ga", 0.3337, 0.0003, 0.5548], ["Ga", 0.167, 0.1668, 0.5543], ["Ga", 0.3334, 0.4994, 0.5545], ["Ga", 0.4999, 0.8329, 0.555], ["Ga", 0.5006, 0.3329, 0.5546], ["Ga", 0.6665, 0.6673, 0.5549], ["Ga", 0.8323, 0.999, 0.5552], ["Ga", 0.6661, 0.1658, 0.5549], ["Ga", 0.8334, 0.5003, 0.5541], ["Ga", 0.0007, 0.8337, 0.5543], ["Ga", 0.998, 0.3324, 0.5544], ["N", 0.0, 0.5, 0.5405], ["N", 0.1667, 0.8333, 0.5405], ["N", 0.0, 0.0, 0.5405], ["N", 0.1667, 0.3333, 0.5405], ["N", 0.3333, 0.6667, 0.5405], ["N", 0.3333, 0.1667, 0.5405], ["N", 0.5, 0.5, 0.5405], ["N", 0.6667, 0.8333, 0.5405], ["N", 0.5, 0.0, 0.5405], ["N", 0.6667, 0.3333, 0.5405], ["N", 0.8333, 0.6667, 0.5405], ["N", 0.8333, 0.1667, 0.5405], ["Ga", 0.0, 0.5, 0.4979], ["Ga", 0.1667, 0.8333, 0.4979], ["Ga", 0.0, 0.0, 0.4979], ["Ga", 0.1667, 0.3333, 0.4979], ["Ga", 0.3333, 0.6667, 0.4979], ["Ga", 0.3333, 0.1667, 0.4979], ["Ga", 0.5, 0.5, 0.4979], ["Ga", 0.6667, 0.8333, 0.4979], ["Ga", 0.5, 0.0, 0.4979], ["Ga", 0.6667, 0.3333, 0.4979], ["Ga", 0.8333, 0.6667, 0.4979], ["Ga", 0.8333, 0.1667, 0.4979], ["N", 0.1667, 0.6667, 0.484], ["N", 0.3333, 1.0, 0.484], ["N", 0.1667, 0.1667, 0.484], ["N", 0.3333, 0.5, 0.484], ["N", 0.5, 0.8333, 0.484], ["N", 0.5, 0.3333, 0.484], ["N", 0.6667, 0.6667, 0.484], ["N", 0.8333, 1.0, 0.484], ["N", 0.6667, 0.1667, 0.484], ["N", 0.8333, 0.5, 0.484], ["N", 0.0, 0.8333, 0.484], ["N", 1.0, 0.3333, 0.484], ["Ga", 0.1667, 0.6667, 0.4413], ["Ga", 0.3333, 1.0, 0.4413], ["Ga", 0.1667, 0.1667, 0.4413], ["Ga", 0.3333, 0.5, 0.4413], ["Ga", 0.5, 0.8333, 0.4413], ["Ga", 0.5, 0.3333, 0.4413], ["Ga", 0.6667, 0.6667, 0.4413], ["Ga", 0.8333, 1.0, 0.4413], ["Ga", 0.6667, 0.1667, 0.4413], ["Ga", 0.8333, 0.5, 0.4413], ["Ga", 0.0, 0.8333, 0.4413], ["Ga", 1.0, 0.3333, 0.4413], ["N", 0.0, 0.5, 0.4274], ["N", 0.1667, 0.8333, 0.4274], ["N", 0.0, 0.0, 0.4274], ["N", 0.1667, 0.3333, 0.4274], ["N", 0.3333, 0.6667, 0.4274], ["N", 0.3333, 0.1667, 0.4274], ["N", 0.5, 0.5, 0.4274], ["N", 0.6667, 0.8333, 0.4274], ["N", 0.5, 0.0, 0.4274], ["N", 0.6667, 0.3333, 0.4274], ["N", 0.8333, 0.6667, 0.4274], ["N", 0.8333, 0.1667, 0.4274], ["Ga", 0.0, 0.5, 0.3848], ["Ga", 0.1667, 0.8333, 0.3848], ["Ga", 0.0, 0.0, 0.3848], ["Ga", 0.1667, 0.3333, 0.3848], ["Ga", 0.3333, 0.6667, 0.3848], ["Ga", 0.3333, 0.1667, 0.3848], ["Ga", 0.5, 0.5, 0.3848], ["Ga", 0.6667, 0.8333, 0.3848], ["Ga", 0.5, 0.0, 0.3848], ["Ga", 0.6667, 0.3333, 0.3848], ["Ga", 0.8333, 0.6667, 0.3848], ["Ga", 0.8333, 0.1667, 0.3848], ["N", 0.1667, 0.6667, 0.3708], ["N", 0.3333, 1.0, 0.3708], ["N", 0.1667, 0.1667, 0.3708], ["N", 0.3333, 0.5, 0.3708], ["N", 0.5, 0.8333, 0.3708], ["N", 0.5, 0.3333, 0.3708], ["N", 0.6667, 0.6667, 0.3708], ["N", 0.8333, 1.0, 0.3708], ["N", 0.6667, 0.1667, 0.3708], ["N", 0.8333, 0.5, 0.3708], ["N", 0.0, 0.8333, 0.3708], ["N", 1.0, 0.3333, 0.3708], ["H", 0.3333, 1.0, 0.3486], ["H", 0.1667, 0.1667, 0.3486], ["H", 0.3333, 0.5, 0.3486], ["H", 0.5, 0.8333, 0.3486], ["H", 0.6667, 0.6667, 0.3486], ["H", 0.6667, 0.1667, 0.3486], ["H", 0.8333, 0.5, 0.3486], ["H", 0.0, 0.8333, 0.3486], ["H", 1.0, 0.3333, 0.3486], ["Ga", 0.9996, 0.504, 0.0], ["Ga", 0.1645, 0.8335, 0.9987], ["Ga", 0.0045, 0.0032, 0.9988], ["Ga", 0.1668, 0.3372, 0.9996], ["Ga", 0.3367, 0.6679, 0.0002], ["Ga", 0.3347, 0.1656, 0.9986], ["Ga", 0.4947, 0.4977, 0.0016], ["Ga", 0.6725, 0.8399, 0.9996], ["Ga", 0.5051, 0.0015, 0.0], ["Ga", 0.6656, 0.3324, 0.0014], ["Ga", 0.8271, 0.6644, 0.9993], ["Ga", 0.8397, 0.1732, 0.001], ["N", 0.1693, 0.6708, 0.0131], ["N", 0.3352, 0.9986, 0.013], ["N", 0.1709, 0.1707, 0.0132], ["N", 0.3316, 0.5005, 0.0157], ["N", 0.5046, 0.8363, 0.0135], ["N", 0.4979, 0.3307, 0.0145], ["N", 0.6638, 0.6688, 0.0137], ["N", 0.8399, 0.006, 0.0137], ["N", 0.6706, 0.1686, 0.0142], ["N", 0.831, 0.5008, 0.0143], ["N", 0.9965, 0.8317, 0.0133], ["N", 0.002, 0.3385, 0.0149], ["Ga", 0.1672, 0.6675, 0.056], ["Ga", 0.3334, 0.9997, 0.056], ["Ga", 0.1676, 0.1677, 0.0559], ["Ga", 0.3326, 0.4997, 0.0571], ["Ga", 0.5007, 0.8336, 0.0563], ["Ga", 0.499, 0.3324, 0.0567], ["Ga", 0.6665, 0.6672, 0.0563], ["Ga", 0.8348, 0.0009, 0.0563], ["Ga", 0.6674, 0.167, 0.0567], ["Ga", 0.8332, 0.5004, 0.0566], ["Ga", 0.9993, 0.833, 0.0559], ["Ga", 0.0008, 0.3343, 0.0568], ["N", 0.0, 0.5, 0.0705], ["N", 0.1667, 0.8333, 0.0705], ["N", 0.0, 0.0, 0.0705], ["N", 0.1667, 0.3333, 0.0705], ["N", 0.3333, 0.6667, 0.0705], ["N", 0.3333, 0.1667, 0.0705], ["N", 0.5, 0.5, 0.0705], ["N", 0.6667, 0.8333, 0.0705], ["N", 0.5, 0.0, 0.0705], ["N", 0.6667, 0.3333, 0.0705], ["N", 0.8333, 0.6667, 0.0705], ["N", 0.8333, 0.1667, 0.0705], ["Ga", 0.0, 0.5, 0.1131], ["Ga", 0.1667, 0.8333, 0.1131], ["Ga", 0.0, 0.0, 0.1131], ["Ga", 0.1667, 0.3333, 0.1131], ["Ga", 0.3333, 0.6667, 0.1131], ["Ga", 0.3333, 0.1667, 0.1131], ["Ga", 0.5, 0.5, 0.1131], ["Ga", 0.6667, 0.8333, 0.1131], ["Ga", 0.5, 0.0, 0.1131], ["Ga", 0.6667, 0.3333, 0.1131], ["Ga", 0.8333, 0.6667, 0.1131], ["Ga", 0.8333, 0.1667, 0.1131], ["N", 0.1667, 0.6667, 0.1271], ["N", 0.3333, 1.0, 0.1271], ["N", 0.1667, 0.1667, 0.1271], ["N", 0.3333, 0.5, 0.1271], ["N", 0.5, 0.8333, 0.1271], ["N", 0.5, 0.3333, 0.1271], ["N", 0.6667, 0.6667, 0.1271], ["N", 0.8333, 1.0, 0.1271], ["N", 0.6667, 0.1667, 0.1271], ["N", 0.8333, 0.5, 0.1271], ["N", 0.0, 0.8333, 0.1271], ["N", 1.0, 0.3333, 0.1271], ["Ga", 0.1667, 0.6667, 0.1697], ["Ga", 0.3333, 1.0, 0.1697], ["Ga", 0.1667, 0.1667, 0.1697], ["Ga", 0.3333, 0.5, 0.1697], ["Ga", 0.5, 0.8333, 0.1697], ["Ga", 0.5, 0.3333, 0.1697], ["Ga", 0.6667, 0.6667, 0.1697], ["Ga", 0.8333, 1.0, 0.1697], ["Ga", 0.6667, 0.1667, 0.1697], ["Ga", 0.8333, 0.5, 0.1697], ["Ga", 0.0, 0.8333, 0.1697], ["Ga", 1.0, 0.3333, 0.1697], ["N", 0.0, 0.5, 0.1836], ["N", 0.1667, 0.8333, 0.1836], ["N", 0.0, 0.0, 0.1836], ["N", 0.1667, 0.3333, 0.1836], ["N", 0.3333, 0.6667, 0.1836], ["N", 0.3333, 0.1667, 0.1836], ["N", 0.5, 0.5, 0.1836], ["N", 0.6667, 0.8333, 0.1836], ["N", 0.5, 0.0, 0.1836], ["N", 0.6667, 0.3333, 0.1836], ["N", 0.8333, 0.6667, 0.1836], ["N", 0.8333, 0.1667, 0.1836], ["Ga", 0.0, 0.5, 0.2262], ["Ga", 0.1667, 0.8333, 0.2262], ["Ga", 0.0, 0.0, 0.2262], ["Ga", 0.1667, 0.3333, 0.2262], ["Ga", 0.3333, 0.6667, 0.2262], ["Ga", 0.3333, 0.1667, 0.2262], ["Ga", 0.5, 0.5, 0.2262], ["Ga", 0.6667, 0.8333, 0.2262], ["Ga", 0.5, 0.0, 0.2262], ["Ga", 0.6667, 0.3333, 0.2262], ["Ga", 0.8333, 0.6667, 0.2262], ["Ga", 0.8333, 0.1667, 0.2262], ["N", 0.1667, 0.6667, 0.2402], ["N", 0.3333, 1.0, 0.2402], ["N", 0.1667, 0.1667, 0.2402], ["N", 0.3333, 0.5, 0.2402], ["N", 0.5, 0.8333, 0.2402], ["N", 0.5, 0.3333, 0.2402], ["N", 0.6667, 0.6667, 0.2402], ["N", 0.8333, 1.0, 0.2402], ["N", 0.6667, 0.1667, 0.2402], ["N", 0.8333, 0.5, 0.2402], ["N", 0.0, 0.8333, 0.2402], ["N", 1.0, 0.3333, 0.2402], ["H", 0.3333, 1.0, 0.2624], ["H", 0.1667, 0.1667, 0.2624], ["H", 0.3333, 0.5, 0.2624], ["H", 0.5, 0.8333, 0.2624], ["H", 0.6667, 0.6667, 0.2624], ["H", 0.6667, 0.1667, 0.2624], ["H", 0.8333, 0.5, 0.2624], ["H", 0.0, 0.8333, 0.2624], ["H", 1.0, 0.3333, 0.2624], ["O", 0.8882, 0.82, 0.9111], ["Ti", 0.0029, 0.3935, 0.733], ["O", 0.4159, 0.043, 0.9049], ["O", 0.6298, 0.5908, 0.9118], ["Ti", 0.6378, 0.9813, 0.6704], ["Ti", 0.5624, 0.1224, 0.8728], ["Ti", 0.3394, 0.1813, 0.8904], ["N", 0.4141, 0.8371, 0.7503], ["Ti", 0.4884, 0.2836, 0.7384], ["N", 0.2341, 0.7373, 0.8565], ["N", 0.1132, 0.3135, 0.6507], ["Ti", 0.8488, 0.4355, 0.6739], ["O", 0.1754, 0.0117, 0.9093], ["Ti", 0.1666, 0.8406, 0.8817], ["O", 0.8562, 0.6973, 0.6494], ["O", 0.8865, 0.0598, 0.9099], ["Ti", 0.29, 0.673, 0.7294], ["Si", 0.4404, 0.3402, 0.674], ["Ti", 0.017, 0.6334, 0.7835], ["Ti", 0.9157, 0.7308, 0.8269], ["O", 0.8384, 0.318, 0.7522], ["N", 0.6827, 0.1638, 0.9103], ["O", 0.5507, 0.0242, 0.96], ["N", 0.4619, 0.4716, 0.9606], ["N", 0.5307, 0.9463, 0.86], ["O", 0.6209, 0.864, 0.9115], ["O", 0.0532, 0.1305, 0.7071], ["O", 0.3628, 0.6549, 0.9614], ["Ti", 0.3094, 0.4194, 0.7304], ["Si", 0.7836, 0.8821, 0.7817], ["O", 0.6784, 0.3326, 0.8647], ["O", 0.2865, 0.2234, 0.7451], ["N", 0.4767, 0.9673, 0.6529], ["O", 0.0363, 0.8589, 0.86], ["N", 0.5441, 0.1442, 0.7512], ["N", 0.9841, 0.2696, 0.8211], ["O", 0.8306, 0.7986, 0.8047], ["Ti", 0.9354, 0.6049, 0.936], ["N", 0.9833, 0.4924, 0.9589], ["O", 0.2501, 0.343, 0.8089], ["N", 0.4203, 0.7619, 0.81], ["N", 0.6223, 0.7654, 0.7656], ["O", 0.0959, 0.5721, 0.7495], ["N", 0.3336, 0.573, 0.7641], ["Ti", 0.3175, 0.899, 0.6768], ["O", 0.4963, 0.3068, 0.9118], ["Ti", 0.6734, 0.4912, 0.8782], ["Si", 0.8756, 0.681, 0.7223], ["Si", 0.4574, 0.7467, 0.7764], ["N", 0.3134, 0.3504, 0.6922], ["O", 0.0459, 0.017, 0.9596], ["N", 0.1639, 0.3743, 0.9588], ["O", 0.7001, 0.3506, 0.6502], ["O", 0.9245, 0.6756, 0.7547], ["Ti", 0.1289, 0.4701, 0.6702], ["N", 0.7642, 0.9035, 0.8621], ["O", 0.1398, 0.8408, 0.9581], ["O", 0.0738, 0.7118, 0.9062], ["Ti", 0.7482, 0.0388, 0.9316], ["Ti", 0.7426, 0.7509, 0.9339], ["O", 0.5156, 0.4872, 0.6535], ["O", 0.8689, 0.5474, 0.8098], ["O", 0.0792, 0.7863, 0.8046], ["O", 0.4669, 0.7035, 0.8657], ["Si", 0.0082, 0.3568, 0.947], ["O", 0.7816, 0.1173, 0.651], ["O", 0.9402, 0.3542, 0.6942], ["Ti", 0.8385, 0.0812, 0.8358], ["Ti", 0.9261, 0.9521, 0.8811], ["Si", 0.1313, 0.5658, 0.8458], ["Ti", 0.5339, 0.1431, 0.936], ["O", 0.3186, 0.6039, 0.6512], ["N", 0.7898, 0.6322, 0.9577], ["O", 0.5095, 0.4732, 0.8626], ["O", 0.2605, 0.7287, 0.6941], ["O", 0.0127, 0.0908, 0.8511], ["N", 0.011, 0.5192, 0.6509], ["Ti", 0.4827, 0.6378, 0.6712], ["Ti", 0.0837, 0.1327, 0.7452], ["O", 0.3422, 0.5143, 0.9134], ["O", 0.7314, 0.6871, 0.7211], ["N", 0.0896, 0.5269, 0.8092], ["N", 0.1668, 0.8604, 0.6525], ["O", 0.6044, 0.999, 0.7092], ["O", 0.324, 0.1156, 0.958], ["Ti", 0.8375, 0.3464, 0.8915], ["O", 0.4968, 0.4773, 0.7424], ["O", 0.7603, 0.9917, 0.8019], ["O", 0.4014, 0.1373, 0.859], ["O", 0.9931, 0.8226, 0.7057], ["Si", 0.4023, 0.7934, 0.8433], ["N", 0.8003, 0.4751, 0.9109], ["Ti", 0.5983, 0.4527, 0.9413], ["O", 0.7829, 0.1948, 0.8555], ["Si", 0.6885, 0.2715, 0.768], ["O", 0.7204, 0.259, 0.8021], ["O", 0.7266, 0.8793, 0.9601], ["O", 0.5314, 0.3146, 0.6984], ["Si", 0.5864, 0.651, 0.7366], ["O", 0.9726, 0.4785, 0.8603], ["O", 0.6224, 0.3117, 0.9613], ["Si", 0.3292, 0.5046, 0.9487], ["Ti", 0.3729, 0.4966, 0.8764], ["O", 0.9832, 0.3505, 0.9119], ["O", 0.3638, 0.0002, 0.7112], ["O", 0.186, 0.4781, 0.7108], ["Si", 0.6038, 0.8558, 0.8764], ["O", 0.3358, 0.2069, 0.6521], ["N", 0.1008, 0.3099, 0.7541], ["O", 0.2572, 0.2839, 0.8756], ["O", 0.6438, 0.3894, 0.7617], ["Si", 0.4853, 0.9947, 0.7316], ["Ti", 0.0, 0.8424, 0.6664], ["Ti", 0.1386, 0.2782, 0.8403], ["O", 0.209, 0.4743, 0.8553], ["Si", 0.1671, 0.9935, 0.9461], ["O", 0.923, 0.9821, 0.7615], ["Ti", 0.183, 0.4403, 0.7875], ["Ti", 0.8749, 0.3655, 0.8246], ["N", 0.6191, 0.8039, 0.6555], ["Ti", 0.1516, 0.197, 0.6722], ["O", 0.8536, 0.5473, 0.7034], ["O", 0.8738, 0.2006, 0.9599], ["O", 0.0286, 0.016, 0.6511], ["O", 0.7965, 0.6288, 0.8575], ["N", 0.4642, 0.6477, 0.712]]}, "definitions": "The barrier for holes is the channel's valence edge less the insulator's, and that for electrons is the insulator's conduction edge less the channel's. By our own rule, the glass's valence edge passes over one filled level for every 20 anions, which in oxides usually puts it 0.2 to 0.7 eV under the highest, and with nitrogen can put it further. Its conduction edge passes over up to as many empty levels that are spread over fewer than ten atoms.", "run_times": ["r²SCAN and HSE06 on the channel's crystal (4 atoms): 11 s on 16 vCPUs (Intel Xeon).", "melt, quench and vibrations of the glass with PET-MAD, 6 runs (110 atoms): 1,357 to 1,511 s each on 4 vCPUs (Intel Xeon).", "r²SCAN relaxation of the glass in the DFT code, 6 runs (110 atoms): 198 to 431 s each on 16 vCPUs (AMD EPYC, Intel Xeon).", "levels of the glass in the DFT code, once with HSE06 and twice with dielectric-dependent PBE0, 6 runs (110 atoms): 346 to 658 s each on 16 vCPUs (AMD EPYC, Intel Xeon).", "melt and quench of the insulator on the channel with PET-MAD, 10 runs (294 atoms): 707 to 3,909 s each on 16 vCPUs (AMD EPYC, Intel Xeon).", "r²SCAN relaxation of the stack in the DFT code, 10 runs (384 atoms): 303 to 1,377 s each on 16 vCPUs (AMD EPYC, Intel Xeon)."]}